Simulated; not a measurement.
{"formula": "Sc3GaTe6", "space_group": "Cmc2_1", "property": "point defect", "of": {"defect": "Yb on Sc's site", "site": ["Sc", "8b", 0.1815, 0.4036, 0.11]}, "method": {"name": "r²SCAN+rVV10 supercell at one k-point, searched from several starting structures in PBEsol, corrected for its size, and set against HSE06's band edges", "program": "VASP 6.6.1, with our DFT code for the band edges and the permittivity, and pydefect 0.10.1 for the correction", "known_error": "Levels of a 4f shell weren't checked against measurement, but in r²SCAN Eu's lay 1.1 and 2.9 eV nearer the valence band, in two crystals, than an empirical model of spectra puts them; formation energies were 0.5 eV off for Schottky and Frenkel pairs, nearly all in halides, and a like calculation of neutral oxygen vacancies was 0.8 eV off."}, "notes": ["Charges from +3 to −1 were calculated, in a supercell of 60 atoms whose images lie 11.5 Å apart. There, at one mean-value k-point, away from Γ, VASP relaxed 13 defect structures with PBEsol, and then, with r²SCAN+rVV10, the best at each charge that the defect held. A relaxation stops, often at its first step in the second functional, once it is predicted to gain under 4 meV more in the first or 8 meV in the second, and that gain is counted. One that runs out of steps may have up to 50 meV left. The size correction (after Kumagai and Oba) uses a static permittivity of 18 to 20 by axis. Of two sites it is on the one that is lowest at a charge of −1, by 0.27 eV in PBEsol. Its other charges were started only there, and on another site its levels may differ.", "Only the nearest neighbours are listed, so longer bonds may be left out.", "The remaining notes are on the crystal's structure and ground state.", "Without spin–orbit coupling, a narrow gap in r²SCAN+rVV10 of a compound of Sb, Te, Hg or Tl can be too wide as well as too narrow."], "caution": "Some of these results are doubtful; see the notes after them.", "structure": {"cell": {"a": 11.577, "b": 14.314, "c": 6.951}, "sites": [["Sc", "4a", 0, 0.0924, 0], ["Sc", "8b", 0.1815, 0.4036, 0.11], ["Ga", "4a", 0, 0.2938, 0.6392], ["Te", "4a", 0, 0.2793, 0.267], ["Te", "4a", 0, 0.462, 0.7975], ["Te", "8b", 0.1648, 0.039, 0.3017], ["Te", "8b", 0.1721, 0.225, 0.8374]], "relaxed_in": "r²SCAN+rVV10", "starting_structure": "a calculated one from the Alexandria database"}, "values": {"stable_charges": null, "transition_levels": null, "formation_energy_with_fermi_level_at_valence_band_top_eV": null, "formation_energy_with_fermi_level_in_mid_gap_eV": null}, "ground_state": {"method": "r²SCAN+rVV10", "program": "our DFT code", "energy_above_hull_meV_per_atom": 108, "magnetic_order": "none"}, "notes_on_the_results": {"notes": ["The band edges are HSE06's, by our DFT code, 1.1 eV apart. Aligned by the mean electrostatic potential, HSE06's valence-band top lies 0.17 eV below r²SCAN+rVV10's, and its conduction-band bottom 0.23 eV above r²SCAN+rVV10's, whose gap is 0.65 eV with the supercell's settings. These values leave out spin–orbit coupling, which narrows the ground state's gap by 0.07 eV. Unless it is said below, a deep level stays put while those edges move, so its depth changes by that edge's shift.", "The defect's levels aren't settled, since at a charge of +3, +2 and +1 a run didn't finish or didn't settle.", "The study goes on without counting those runs of the defect, so none of the numbers below is settled. That leaves no calculated state at a charge of +3 and +2, though one there may be stable. It may lie far lower, so any formation energy below may be far too high, and any charge beyond those that were calculated is a guess. As the Fermi level rises through the gap, the defect's charge goes from 0 to −1. (0/−1) lies 0.24 eV above the valence-band top and 0.81 eV below the conduction-band bottom. At a charge of 0 the hole has a wide orbital made of the band's own states, so that hole's energy is counted from the valence-band top, and moves with it from r²SCAN to HSE06.", "At a charge of −1, it has 7 Te at 3.01 to 3.27 Å, where Sc had 7 Te at 2.90 to 3.18 Å. At a charge of 0, with one unpaired electron and 35% of the atoms' spin on one Yb, it has 7 Te at 2.99 to 3.23 Å, where Sc had 7 Te at 2.90 to 3.18 Å.", "Formation energy, not settled: 0.03 eV with the Fermi level in mid-gap (0.31 eV at the valence-band top and −0.50 eV at the conduction-band bottom), under the conditions of growth that favour the defect most, with chemical potentials, counted from the elements at 0 K, of −3.84 eV for Yb and −3.58 eV for Sc, in equilibrium with solid ScGaTe₃ (structure by analogy), solid Ga₂Te₅ from the Materials Project and solid Yb₅Te₆ from our own calculations. Where the energy is below zero, the defect would form until it had moved the Fermi level. These energies put the crystal 108 meV per atom above its competing phases of other formulas, so it is taken as level with them, which narrows the chemical potentials' range or fixes them.", "At a charge of 0 the defect can capture an electron from the conduction-band bottom, which frees 0.81 eV. Its luminescence isn't settled, since its levels aren't, so these numbers are only for information. The atoms then move, by 1.2 amu^½ Å in mass-weighted distance, and give 0.06 eV to phonons, so the emission peaks at 0.75 eV. Of that relaxation, 0.03 eV is the correction for the cell's size, mostly for the ions' polarisation beyond it. The motion and its forces are only those within the cell. They relax too little within the cell for the phonons' energy to be told from noise, but by a classical estimate the band is 0.13 eV wide at half its height at 300 K. As it came, that energy is 16 meV, for a Huang–Rhys factor of 3.8, which is only for information. The two states' parabolas cross 2.3 eV up, which is the classical barrier to capture without light. Any error in HSE06's gap passes into these energies.", "At a charge of +3, +2 and +1 at least one starting structure didn't settle, or rearranged the whole cell, and is left out. Where Yb has a partly filled d or f shell, its levels are less sure, since r²SCAN misplaces such a shell. Spin–orbit coupling is left out, though it is strong in the f shell of Yb. Not every starting structure settled in the search for a distortion that traps a hole at a charge of −1, so a lower state at a charge of 0 may have been missed."]}, "run_times": {"this_property": ["Our DFT code, r²SCAN single point, 2 runs (20 atoms): 39 s (16 k-points) and 1.7 min (64 k-points) on 4 vCPUs (Intel Xeon).", "Our DFT code, r²SCAN single point with band energies, 2 runs (20 atoms, 48 k-points): 62 s (bands at 20 k-points) and 2.0 min (bands at 67 k-points) on 16 vCPUs (AMD EPYC).", "Our DFT code, r²SCAN single point with band energies, 2 runs (20 atoms): 1.7 min (54 k-points, bands at 4 k-points) and 2.2 min (48 k-points, bands at 7 k-points) on 4 vCPUs (Intel Xeon).", "Our DFT code, HSE06 single point with band energies (20 atoms, 36 k-points, bands at 3 k-points): 5.1 min on 32 vCPUs (Intel Xeon).", "Our DFT code, r²SCAN DFPT Γ-point phonons, permittivity and Born charges with their ground state (20 atoms, 64 k-points, 240-point k-mesh for the field's response in a reduced basis): 1.9 h on 16 vCPUs (AMD EPYC).", "pydefect, finite-size charge corrections, 15 runs: 2 to 3 s each on 4 vCPUs, summing to 34 s.", "Its runs, timed or not, include those on the perfect crystal, and any on an element, but not those behind its hull of competing phases."]}}